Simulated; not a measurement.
{"material": "amorphous Co₇₄B₁₄Si₇Ti₅", "nominal_atomic_percent": {"B": 14.0, "Co": 74.0, "Si": 7.0, "Ti": 5.0}, "how_its_cells_were_made": "The learned potential PET-OMat-S 1.0 cooled 4 melts of about 100 atoms (starting temperature 2400 to 2600 K) at 65 to 72 K/ps, with its pressure corrected to DFT's, to 45% of their starting temperature, and then to 300 K in a few ps. VASP, in r²SCAN at one k-point, with collinear spin from a ferromagnetic start, then relaxed each glass's atoms and volume at 0 K. So fast a quench leaves more disorder than a real glass has, and the composition may really crystallise or unmix.", "cell": "Number 2 of 4. One cell's values scatter about the glass's.", "atoms_in_the_cell": {"B": 14, "Co": 74, "Si": 7, "Ti": 5}, "structure": {"method": "A learned potential's quench, relaxed in r²SCAN by VASP.", "cubic_cell_side_angstrom": 10.128, "positions_angstrom": {"B": [[2.72, 8.51, 5.87], [4.24, 6.18, 2.38], [5.84, 3.86, 7.41], [1.62, 4.58, 9.5], [4.46, 8.91, 3.47], [7.28, 0.66, 2.0], [3.69, 2.3, 6.07], [2.72, 1.16, 0.88], [4.62, 0.92, 6.66], [9.19, 1.56, 9.9], [8.89, 7.78, 5.79], [9.74, 3.97, 1.75], [8.59, 8.56, 10.05], [5.32, 7.76, 7.65]], "Co": [[3.63, 4.83, 8.49], [3.6, 6.8, 6.78], [9.02, 5.56, 2.71], [7.31, 4.48, 1.37], [3.94, 7.43, 9.1], [6.64, 0.42, 6.3], [2.23, 3.0, 4.88], [0.68, 8.91, 5.66], [7.84, 6.89, 1.19], [8.14, 3.3, 9.52], [8.08, 6.29, 7.06], [3.25, 9.54, 10.02], [0.17, 6.4, 6.45], [6.11, 9.0, 4.51], [7.04, 8.37, 6.66], [7.5, 7.01, 4.43], [6.84, 2.02, 8.01], [1.94, 6.95, 4.96], [6.82, 9.13, 0.74], [0.05, 3.72, 6.14], [1.7, 6.21, 8.37], [4.49, 4.2, 1.51], [7.95, 8.97, 2.87], [8.53, 2.43, 1.61], [0.27, 1.32, 5.32], [6.53, 4.79, 5.51], [9.88, 7.92, 1.52], [6.92, 1.37, 0.13], [2.14, 8.67, 7.84], [5.77, 5.78, 7.86], [5.95, 7.7, 2.51], [6.71, 1.1, 3.92], [2.51, 0.5, 5.99], [8.25, 2.16, 5.66], [7.01, 7.73, 8.94], [9.32, 8.56, 7.55], [4.45, 2.57, 7.96], [1.17, 1.11, 9.68], [2.84, 3.1, 10.07], [7.91, 3.95, 7.2], [9.52, 6.96, 9.14], [0.86, 5.08, 4.22], [4.57, 1.67, 0.08], [3.12, 0.79, 8.22], [9.12, 0.09, 1.1], [1.63, 9.57, 1.57], [5.75, 3.81, 9.61], [0.34, 9.17, 9.51], [3.27, 4.86, 3.63], [8.51, 9.65, 5.1], [0.31, 5.6, 0.66], [0.3, 3.21, 0.02], [8.16, 0.02, 8.75], [7.7, 5.47, 9.32], [1.74, 7.6, 0.07], [1.64, 4.06, 2.08], [9.84, 7.37, 4.06], [7.45, 3.41, 3.71], [9.88, 3.2, 3.67], [4.33, 0.88, 4.43], [2.61, 9.02, 3.89], [3.38, 2.35, 2.41], [0.81, 1.72, 1.9], [4.53, 9.08, 6.33], [9.49, 2.15, 7.94], [4.2, 4.36, 6.13], [5.8, 2.52, 5.85], [3.71, 8.01, 1.66], [2.95, 5.69, 0.6], [6.03, 2.52, 1.93], [5.99, 5.41, 3.18], [4.15, 7.15, 4.17], [9.88, 4.7, 8.34], [0.24, 9.55, 3.38]], "Si": [[2.02, 1.01, 3.71], [2.07, 5.04, 6.22], [8.94, 1.12, 3.4], [0.61, 0.33, 7.45], [4.93, 3.25, 3.94], [8.73, 5.06, 4.97], [5.64, 6.8, 5.73]], "Ti": [[1.77, 6.87, 2.55], [5.52, 6.29, 0.37], [4.87, 0.22, 1.91], [1.8, 2.87, 7.67], [5.47, 9.88, 8.67]]}}, "density": {"method": "The volume that VASP's r²SCAN gave after the learned potential's quench.", "known_error": "Against 31 measured amorphous metals it was 3% high on average, and its root-mean-square error in a change was 9%.", "g_per_cm3": 7.91}}